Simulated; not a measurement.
{"material": "amorphous SiO₂/largely crystalline HfO₂ with an oxide layer of 50% Ge and 50% Ti", "family": "dipole layers between amorphous silica and largely crystalline hafnia", "design": {"dopant": "Ge", "codopant": "Ti", "share": 50}, "added_cations_1e14_per_cm2": {"Ge": 3.63, "Ti": 3.63}, "method": "Learned potentials made this structure. NEP89 quenched the two films, and PET-MAD relaxed them, and then, with every mass set to 25 u, melted the middle of the stack at 5000 K, held it at 3200 K for 4.5 ps, cooled it to 1400 K in 9 ps and then to 100 K, and relaxed it. r²SCAN at 500 eV (PAW, Γ point, dipole correction) then relaxed it for up to 12 steps, towards 0.12 eV/Å. Atoms tagged 0 stayed where the potentials put them, and those tagged 2 moved as one body. The undoped stacks' and crystalline oxides' values were calculated beforehand in the DFT code, with the same PAW files. A threshold shift is the vacuum step of a blank, which is the same stack with a layer of HfO₂, less this stack's.", "check_against_measurements": "This method missed its check: for six elements, differences between mean shifts were 0.32 V off, where 0.25 was allowed and predicting no change gives 0.44. That supports a large change's direction, and not its size. The other quantities are unchecked. No measured shift was compared for Ge. Measured with Ti alone, in other stacks: about +0.25 V for 1 nm of its oxide (Maeng et al., Applied Physics Letters 96, 082905, 2010).", "limits": "There is no silicon channel, gate metal or fixed charge, and the layer was put at the interface by hand. The potentials have no explicit long-range electrostatics. PET-MAD's energies favour large dipoles more than r²SCAN's do, so it probably exaggerates differences between layers. The slab's free faces can set its gap. The melt's height is fixed by an assumed volume for each oxide, which the added thickness mostly repeats.", "note": "This is one small glass. Its step scatters from glass to glass by 0.6 to 1.2 V, depending on the layer, so only the mean of many is a prediction. A state's shares are as the DFT code divides it among the atoms, and another division would give other shares.", "zero_of_the_shifts": "The blank only adds HfO₂ to HfO₂, which should shift nothing, yet its vacuum step lies 0.26 ± 0.05 V from that of the stack with no layer, for an unknown cause. So the zero of these shifts is unsure by about that much, and those from the blank were mostly more negative than the measured ones. This layer's mean shift is negative from the blank and positive from the stack with no layer, so the calculation doesn't show which way it moves a threshold.", "threshold_shift_of_all_cells_V": {"mean": -0.12, "standard_error": 0.07, "cells": 124, "mean_from_the_stack_with_no_layer": 0.134}, "r2SCAN": {"vacuum_step_hafnia_less_silica_eV": -1.215, "slab_gap_eV": 3.351, "highest_filled_state_shares": {"O": 0.95, "Si": 0.03, "Hf": 0.0, "Ge": 0.0, "Ti": 0.03}, "lowest_empty_state_shares": {"O": 0.19, "Si": 0.0, "Hf": 0.02, "Ge": 0.0, "Ti": 0.78}, "threshold_shift_V": -0.334, "largest_force_left_eV_per_angstrom": 0.07, "dopants": {"Ge": {"effective_coordination_number": 3.96, "oxygen_bond_angstrom": 1.753, "share_of_its_oxygens_on_Si": 0.47, "share_of_its_oxygens_on_Hf": 0.4}, "Ti": {"effective_coordination_number": 4.13, "oxygen_bond_angstrom": 1.867, "share_of_its_oxygens_on_Si": 0.36, "share_of_its_oxygens_on_Hf": 0.36}}, "Si_O_Si_bridges": 41, "oxygens_on_one_Si": 15, "O_O_bonds": 0}, "structure_from_the_learned_potentials": {"cell_angstrom": [10.5, 10.5, 29.0], "elements": "O O Si O O O O O O O Si O O O Si Si O O Si Si O O Si Si O O Si O Si Si O Si Si Si Si Si O Si Si O Si O Si O O O O O Si O O O O O O Si O O O O O O O Si O O Si O O O O O Hf O O Hf O O O O O Hf Hf Hf O Hf O O O O Hf O O O Hf O O Hf Hf O O O O O O O Hf O O O Hf Hf Hf O O O O O O O O Hf O O O Hf Hf Hf O Hf O Hf O O Hf O O O O Hf Hf Hf O O O Ge Ti Ge O O Ti O O O O O Ge O O Ge O O O O O O Ti Ti", "tags": "010111010010110100001001011111000111000000000101000011110111110111111000211212212211112222212211112211211212211121122121221121121222211211221221111111111111111111111111", "positions_angstrom": [[8.918, 8.432, 8.345], [3.533, 9.76, 12.588], [9.775, 1.052, 7.112], [7.561, 10.004, 10.079], [9.566, 8.592, 10.82], [5.334, 0.716, 11.017], [4.837, 8.443, 7.943], [8.536, 4.123, 11.665], [6.283, 1.078, 8.559], [0.777, 1.049, 6.524], [6.299, 8.344, 13.016], [5.702, 6.305, 5.515], [0.879, 0.056, 10.742], [4.949, 6.696, 9.955], [7.134, 6.383, 6.387], [3.528, 8.718, 13.848], [3.78, 4.45, 5.26], [2.109, 9.531, 5.399], [1.842, 8.138, 6.241], [5.511, 2.351, 7.913], [6.167, 9.904, 13.728], [2.535, 3.349, 7.214], [4.111, 5.93, 5.911], [7.778, 3.776, 10.294], [6.579, 3.515, 7.691], [2.422, 7.585, 13.716], [0.493, 1.381, 9.895], [4.499, 4.377, 12.293], [0.415, 9.192, 11.419], [8.323, 8.597, 9.827], [4.159, 5.885, 7.534], [8.142, 3.76, 7.413], [2.794, 3.078, 8.783], [7.989, 0.488, 18.852], [2.985, 4.062, 11.748], [10.114, 3.85, 11.746], [8.94, 2.442, 6.812], [2.239, 0.499, 6.097], [9.228, 8.556, 6.755], [8.087, 7.658, 5.985], [5.133, 6.892, 8.378], [8.111, 5.044, 6.388], [3.501, 2.99, 5.949], [4.367, 2.756, 8.982], [4.866, 2.257, 6.439], [10.418, 2.546, 10.825], [2.849, 6.98, 5.592], [6.523, 4.779, 10.322], [3.508, 9.333, 8.273], [3.264, 0.193, 7.379], [6.653, 6.576, 7.929], [2.259, 8.384, 7.81], [7.514, 7.286, 10.271], [2.288, 5.409, 12.531], [2.378, 2.773, 12.496], [4.485, 9.854, 11.251], [0.204, 7.961, 6.297], [2.681, 4.105, 10.12], [7.423, 2.21, 10.483], [6.196, 6.544, 12.365], [5.651, 8.766, 11.559], [0.067, 9.425, 12.989], [8.663, 4.085, 8.924], [6.671, 0.849, 10.101], [3.619, 9.622, 9.876], [3.26, 2.728, 15.054], [6.326, 6.318, 10.754], [1.836, 1.854, 9.165], [5.413, 3.404, 16.67], [9.102, 10.183, 6.502], [2.8, 1.732, 5.167], [9.939, 0.973, 8.731], [10.322, 8.002, 23.407], [7.122, 7.88, 18.525], [7.704, 1.768, 17.89], [6.822, 2.754, 23.409], [1.454, 4.425, 15.362], [1.575, 4.048, 23.781], [3.322, 1.279, 22.02], [4.991, 7.837, 19.674], [10.321, 9.254, 21.823], [3.322, 2.753, 23.407], [5.425, 9.081, 18.079], [0.203, 9.174, 19.31], [1.488, 7.141, 16.218], [7.226, 4.588, 16.308], [8.572, 1.609, 23.833], [3.322, 6.53, 22.021], [6.823, 6.529, 22.021], [8.571, 9.298, 23.781], [8.573, 5.417, 22.308], [9.886, 7.417, 18.357], [10.323, 6.532, 22.017], [1.571, 1.607, 23.831], [8.492, 7.944, 16.933], [1.45, 7.695, 19.686], [3.995, 0.164, 18.496], [10.412, 5.946, 19.59], [3.322, 8.003, 23.408], [5.072, 1.607, 23.833], [8.844, 0.906, 20.171], [8.758, 3.45, 15.991], [10.322, 1.28, 22.021], [9.646, 8.657, 15.468], [4.79, 5.415, 20.217], [5.073, 6.857, 23.833], [2.186, 1.006, 18.458], [6.821, 9.253, 21.825], [10.321, 4.004, 21.827], [4.999, 2.614, 19.73], [6.637, 6.327, 19.638], [5.418, 1.804, 17.994], [6.824, 8.002, 23.408], [8.166, 6.281, 16.071], [8.967, 9.848, 18.19], [5.068, 4.048, 23.782], [8.569, 4.049, 23.783], [0.042, 3.633, 13.261], [6.822, 1.28, 22.021], [3.316, 5.207, 18.114], [8.575, 6.857, 23.833], [5.072, 0.167, 22.308], [4.941, 7.79, 13.929], [10.041, 4.14, 18.953], [3.322, 4.003, 21.823], [10.339, 2.495, 19.912], [3.446, 3.801, 19.657], [1.571, 0.168, 22.306], [6.247, 4.846, 14.536], [5.072, 5.418, 22.309], [5.072, 9.297, 23.781], [8.571, 0.168, 22.308], [6.822, 4.002, 21.825], [1.794, 5.315, 20.225], [3.29, 6.803, 19.376], [1.57, 9.298, 23.779], [8.15, 0.614, 15.34], [8.546, 5.928, 20.29], [3.322, 9.252, 21.824], [10.322, 2.753, 23.409], [9.451, 1.721, 16.321], [1.571, 5.418, 22.309], [1.571, 6.857, 23.833], [6.45, 0.043, 19.114], [3.71, 5.547, 15.08], [0.966, 6.433, 11.961], [1.467, 2.881, 14.206], [9.58, 8.226, 13.812], [1.372, 0.074, 20.11], [1.371, 9.69, 17.603], [3.624, 3.885, 16.264], [0.577, 1.646, 15.173], [0.192, 5.214, 11.006], [1.819, 2.52, 19.918], [3.245, 2.611, 17.762], [7.911, 8.117, 13.276], [2.346, 8.61, 16.577], [6.687, 8.816, 16.335], [0.008, 6.681, 13.487], [6.631, 10.306, 15.339], [0.132, 1.598, 18.095], [6.802, 5.091, 18.197], [5.432, 0.424, 16.451], [1.442, 7.924, 11.198], [3.636, 8.03, 17.624], [3.158, 9.463, 15.275], [1.904, 6.094, 14.787], [5.013, 5.566, 13.597]]}, "structure_after_r2SCAN": {"cell_angstrom": [10.5, 10.5, 29.0], "elements": "O O Si O O O O O O O Si O O O Si Si O O Si Si O O Si Si O O Si O Si Si O Si Si Si Si Si O Si Si O Si O Si O O O O O Si O O O O O O Si O O O O O O O Si O O Si O O O O O Hf O O Hf O O O O O Hf Hf Hf O Hf O O O O Hf O O O Hf O O Hf Hf O O O O O O O Hf O O O Hf Hf Hf O O O O O O O O Hf O O O Hf Hf Hf O Hf O Hf O O Hf O O O O Hf Hf Hf O O O Ge Ti Ge O O Ti O O O O O Ge O O Ge O O O O O O Ti Ti", "tags": "010111010010110100001001011111000111000000000101000011110111110111111000211212212211112222212211112211211212211121122121221121121222211211221221111111111111111111111111", "positions_angstrom": [[8.918, 8.432, 8.345], [3.594, 9.747, 12.561], [9.775, 1.052, 7.112], [7.605, 10.017, 10.082], [9.614, 8.578, 10.799], [5.374, 0.712, 11.015], [4.837, 8.443, 7.943], [8.58, 4.126, 11.66], [6.283, 1.078, 8.559], [0.777, 1.049, 6.524], [6.383, 8.325, 12.966], [5.702, 6.305, 5.515], [0.93, 0.035, 10.687], [4.97, 6.686, 9.957], [7.134, 6.383, 6.387], [3.607, 8.698, 13.804], [3.78, 4.45, 5.26], [2.109, 9.531, 5.399], [1.842, 8.138, 6.241], [5.511, 2.351, 7.913], [6.274, 9.88, 13.67], [2.535, 3.349, 7.214], [4.111, 5.93, 5.911], [7.804, 3.777, 10.301], [6.579, 3.515, 7.691], [2.486, 7.583, 13.683], [0.514, 1.366, 9.876], [4.575, 4.414, 12.26], [0.478, 9.172, 11.373], [8.354, 8.604, 9.83], [4.159, 5.885, 7.534], [8.142, 3.76, 7.413], [2.794, 3.078, 8.783], [8.275, 0.408, 18.755], [3.064, 4.074, 11.717], [10.16, 3.84, 11.715], [8.94, 2.442, 6.812], [2.239, 0.499, 6.097], [9.228, 8.556, 6.755], [8.087, 7.658, 5.985], [5.133, 6.892, 8.378], [8.111, 5.044, 6.388], [3.501, 2.99, 5.949], [4.367, 2.756, 8.982], [4.866, 2.257, 6.439], [10.436, 2.533, 10.794], [2.849, 6.98, 5.592], [6.55, 4.778, 10.323], [3.508, 9.333, 8.273], [3.264, 0.193, 7.379], [6.653, 6.576, 7.929], [2.259, 8.384, 7.81], [7.548, 7.286, 10.252], [2.347, 5.397, 12.503], [2.51, 2.763, 12.465], [4.534, 9.843, 11.226], [0.204, 7.961, 6.297], [2.699, 4.12, 10.104], [7.45, 2.213, 10.482], [6.281, 6.549, 12.348], [5.699, 8.748, 11.519], [0.145, 9.422, 12.937], [8.663, 4.085, 8.924], [6.702, 0.853, 10.094], [3.64, 9.625, 9.87], [3.382, 2.842, 15.063], [6.362, 6.319, 10.735], [1.854, 1.847, 9.151], [5.756, 3.314, 16.606], [9.102, 10.183, 6.502], [2.8, 1.732, 5.167], [9.939, 0.973, 8.731], [10.636, 7.943, 23.301], [7.403, 7.873, 18.469], [7.988, 1.728, 17.858], [7.135, 2.695, 23.303], [1.412, 4.464, 15.222], [1.888, 3.988, 23.675], [3.636, 1.22, 21.913], [5.264, 7.779, 19.582], [10.634, 9.194, 21.717], [3.636, 2.694, 23.301], [5.682, 9.031, 17.99], [0.45, 9.152, 19.222], [1.648, 7.102, 16.247], [7.522, 4.557, 16.177], [8.886, 1.549, 23.727], [3.636, 6.471, 21.915], [7.137, 6.47, 21.915], [8.884, 9.238, 23.675], [8.886, 5.358, 22.202], [10.113, 7.392, 18.307], [10.637, 6.472, 21.911], [1.885, 1.547, 23.725], [8.728, 7.861, 16.849], [1.726, 7.669, 19.548], [4.279, 0.11, 18.481], [10.708, 5.903, 19.486], [3.636, 7.944, 23.302], [5.385, 1.548, 23.727], [9.171, 0.748, 20.07], [9.026, 3.371, 15.933], [10.635, 1.221, 21.914], [9.823, 8.681, 15.408], [5.094, 5.36, 20.104], [5.386, 6.798, 23.727], [2.484, 0.958, 18.37], [7.135, 9.193, 21.718], [10.635, 3.945, 21.721], [5.316, 2.569, 19.678], [6.933, 6.288, 19.538], [5.722, 1.732, 17.958], [7.137, 7.943, 23.302], [8.474, 6.232, 15.882], [9.244, 9.828, 18.001], [5.382, 3.988, 23.676], [8.882, 3.99, 23.677], [0.118, 3.577, 13.207], [7.136, 1.221, 21.915], [3.647, 5.144, 17.992], [8.888, 6.797, 23.727], [5.386, 0.107, 22.202], [5.021, 7.774, 13.891], [10.377, 4.091, 18.864], [3.635, 3.944, 21.717], [10.648, 2.426, 19.805], [3.757, 3.745, 19.574], [1.884, 0.108, 22.2], [6.334, 4.858, 14.532], [5.385, 5.358, 22.203], [5.385, 9.238, 23.675], [8.884, 0.109, 22.202], [7.135, 3.943, 21.719], [2.12, 5.28, 20.11], [3.568, 6.764, 19.278], [1.884, 9.238, 23.673], [8.316, 0.595, 15.245], [8.841, 5.853, 20.18], [3.636, 9.192, 21.718], [10.636, 2.694, 23.303], [9.673, 1.619, 16.248], [1.885, 5.358, 22.203], [1.884, 6.798, 23.727], [6.738, -0.026, 19.033], [3.8, 5.538, 15.05], [1.027, 6.418, 11.924], [1.587, 2.894, 14.149], [9.672, 8.217, 13.764], [1.653, 0.037, 20.014], [1.622, 9.675, 17.534], [4.004, 3.895, 16.27], [0.782, 1.587, 15.086], [0.237, 5.204, 10.978], [2.118, 2.474, 19.826], [3.586, 2.563, 17.711], [7.997, 8.094, 13.252], [2.552, 8.553, 16.532], [6.918, 8.735, 16.237], [0.068, 6.67, 13.433], [6.826, 10.244, 15.259], [0.425, 1.549, 18.0], [7.107, 5.118, 18.043], [5.657, 0.338, 16.421], [1.5, 7.902, 11.143], [3.884, 7.983, 17.535], [3.311, 9.45, 15.237], [1.981, 6.073, 14.767], [5.092, 5.577, 13.587]]}, "run_times": ["melt and quench of 2 cells with the learned potential PET-MAD, 64 runs (168 atoms): 2,103 to 5,665 s each on 4 vCPUs (AMD EPYC, Intel Xeon).", "r²SCAN relaxation, 126 runs (168 atoms): 106 to 608 s each on 16 vCPUs (AMD EPYC, Intel Xeon).", "HSE06 single point, 4 runs (168 atoms): 455 to 755 s each on 16 vCPUs (AMD EPYC)."]}